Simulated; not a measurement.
{"material": "amorphous SiO₂/largely crystalline HfO₂ with an oxide layer of 50% Ba and 50% Th", "family": "dipole layers between amorphous silica and largely crystalline hafnia", "design": {"dopant": "Ba", "codopant": "Th", "share": 50}, "added_cations_1e14_per_cm2": {"Ba": 3.63, "Th": 3.63}, "method": "Learned potentials made this structure. NEP89 quenched the two films, and PET-MAD relaxed them, and then, with every mass set to 25 u, melted the middle of the stack at 5000 K, held it at 3200 K for 4.5 ps, cooled it to 1400 K in 9 ps and then to 100 K, and relaxed it. r²SCAN at 500 eV (PAW, Γ point, dipole correction) then relaxed it for up to 12 steps, towards 0.12 eV/Å. Atoms tagged 0 stayed where the potentials put them, and those tagged 2 moved as one body. The undoped stacks' and crystalline oxides' values were calculated beforehand in the DFT code, with the same PAW files. A threshold shift is the vacuum step of a blank, which is the same stack with a layer of HfO₂, less this stack's.", "check_against_measurements": "This method missed its check: for six elements, differences between mean shifts were 0.32 V off, where 0.25 was allowed and predicting no change gives 0.44. That supports a large change's direction, and not its size. The other quantities are unchecked. No measured shift was compared for Ba. No measured shift was compared for Th.", "limits": "There is no silicon channel, gate metal or fixed charge, and the layer was put at the interface by hand. The potentials have no explicit long-range electrostatics. PET-MAD's energies favour large dipoles more than r²SCAN's do, so it probably exaggerates differences between layers. The slab's free faces can set its gap. The melt's height is fixed by an assumed volume for each oxide, which the added thickness mostly repeats.", "note": "This is one small glass. Its step scatters from glass to glass by 0.6 to 1.2 V, depending on the layer, so only the mean of many is a prediction. A state's shares are as the DFT code divides it among the atoms, and another division would give other shares.", "zero_of_the_shifts": "The blank only adds HfO₂ to HfO₂, which should shift nothing, yet its vacuum step lies 0.26 ± 0.05 V from that of the stack with no layer, for an unknown cause. So the zero of these shifts is unsure by about that much, and those from the blank were mostly more negative than the measured ones.", "threshold_shift_of_all_cells_V": {"mean": -1.018, "standard_error": 0.074, "cells": 128, "mean_from_the_stack_with_no_layer": -0.753}, "r2SCAN": {"vacuum_step_hafnia_less_silica_eV": -0.238, "slab_gap_eV": 3.939, "highest_filled_state_shares": {"Si": 0.01, "O": 0.92, "Hf": 0.01, "Ba": 0.01, "Th": 0.05}, "lowest_empty_state_shares": {"Si": 0.17, "O": 0.54, "Hf": 0.02, "Ba": 0.05, "Th": 0.23}, "threshold_shift_V": -0.724, "largest_force_left_eV_per_angstrom": 0.261, "dopants": {"Ba": {"effective_coordination_number": 5.24, "oxygen_bond_angstrom": 2.714, "share_of_its_oxygens_on_Si": 0.57, "share_of_its_oxygens_on_Hf": 0.61}, "Th": {"effective_coordination_number": 5.15, "oxygen_bond_angstrom": 2.295, "share_of_its_oxygens_on_Si": 0.33, "share_of_its_oxygens_on_Hf": 0.62}}, "Si_O_Si_bridges": 41, "oxygens_on_one_Si": 13, "O_O_bonds": 0}, "structure_from_the_learned_potentials": {"cell_angstrom": [10.5, 10.5, 30.0], "elements": "Si O Si O O Si Si O Si O O O O Si O Si O O O O Si O Si O O Si Si Si O O O O Si O O Si O O O Si O O O Si O Si O O O O O O O Si Si O O O O O O O Si Si Si O Si O O Si O O Hf Hf Hf Hf Hf O O O Hf Hf O Hf Hf O O O O O O Hf O O O O O O Hf Hf O Hf O O O O O O Hf O O O Hf O Hf O Hf Hf O O O O O Hf O Hf O O O O O Hf Hf O Hf Hf O O O O O O O O O Ba O O Ba O O O O O Th Th Ba O Th O Ba O O Th", "tags": "11110010100100000000010111100001010100101010001010110011000111111111001122212222211122112112121211111212111212122212112122121212122112212111212211111111111111111111", "positions_angstrom": [[6.932, 4.728, 9.203], [4.34, 5.207, 11.9], [0.465, 0.259, 13.509], [1.618, 9.714, 13.1], [0.617, 8.298, 5.862], [5.634, 7.336, 8.542], [5.107, 4.646, 13.298], [6.863, 6.361, 8.992], [8.737, 10.162, 15.329], [8.092, 10.269, 7.938], [0.619, 5.64, 5.998], [4.758, 7.368, 10.047], [3.835, 1.949, 5.372], [0.667, 4.243, 6.828], [4.625, 6.351, 7.716], [8.202, 0.136, 6.344], [4.425, 3.103, 7.613], [7.179, 9.641, 5.532], [0.771, 4.534, 8.426], [8.822, 2.155, 8.572], [4.677, 1.736, 8.451], [5.301, 4.574, 9.583], [8.435, 2.931, 7.205], [2.399, 10.125, 10.108], [9.123, 6.334, 12.663], [4.261, 5.517, 10.337], [3.449, 0.625, 10.915], [1.352, 7.004, 6.458], [7.817, 1.752, 6.221], [5.42, 7.312, 5.37], [9.778, 3.491, 6.505], [10.299, 9.203, 10.37], [3.579, 0.453, 6.014], [6.575, 5.274, 13.442], [2.006, 3.444, 6.395], [4.896, 8.436, 11.469], [9.753, 10.49, 5.863], [1.272, 7.04, 8.091], [3.574, 8.081, 12.33], [5.799, 8.831, 5.936], [4.717, 10.033, 11.112], [2.869, 7.014, 5.909], [9.683, 0.282, 12.5], [7.788, 0.97, 8.986], [6.238, 1.427, 8.775], [0.658, 9.84, 6.36], [7.772, 4.177, 10.404], [2.009, 0.063, 5.805], [0.286, 6.194, 10.476], [0.725, 9.852, 7.968], [8.076, 0.467, 10.502], [8.007, 9.182, 14.252], [3.978, 0.544, 7.592], [3.627, 3.347, 6.217], [2.247, 8.206, 13.283], [0.184, 1.021, 10.103], [5.976, 8.555, 7.529], [4.214, 4.76, 5.618], [7.401, 4.099, 7.728], [2.599, 7.979, 14.833], [10.382, 10.271, 14.943], [3.923, 1.774, 9.865], [0.128, 6.099, 12.122], [1.246, 5.86, 9.239], [9.6, 0.083, 10.92], [6.322, 8.183, 12.082], [0.906, 10.14, 9.53], [0.661, 4.596, 12.557], [4.566, 9.791, 5.454], [4.319, 6.324, 6.114], [0.805, 1.785, 13.798], [2.759, 5.569, 9.813], [6.882, 4.472, 23.098], [9.469, 2.718, 24.197], [4.219, 9.721, 24.189], [2.761, 4.604, 19.03], [9.472, 9.718, 24.194], [8.322, 0.972, 24.622], [5.473, 6.219, 22.614], [2.751, 6.221, 22.809], [1.635, 4.472, 23.1], [5.742, 6.499, 20.464], [3.837, 5.918, 20.156], [7.992, 4.381, 19.323], [9.468, 6.217, 24.196], [5.513, 4.474, 24.573], [3.394, 8.141, 17.654], [9.335, 3.017, 18.544], [0.263, 7.974, 24.563], [1.379, 4.495, 20.883], [5.056, 3.042, 13.458], [1.636, 7.972, 23.093], [8.142, 6.703, 15.618], [8.321, 4.472, 24.625], [7.119, 7.948, 21.014], [0.262, 4.467, 24.57], [9.341, 4.283, 20.827], [1.532, 1.208, 20.942], [5.118, 9.535, 18.029], [2.608, 1.259, 19.064], [1.295, 7.886, 20.956], [6.884, 7.966, 23.094], [3.926, 5.081, 14.362], [2.748, 2.724, 22.813], [3.697, 2.985, 19.856], [9.376, 0.782, 20.751], [5.622, 7.637, 14.541], [0.224, 2.714, 22.615], [5.569, 2.462, 20.365], [8.003, 6.217, 22.803], [0.408, 0.722, 18.685], [5.47, 2.73, 22.613], [6.886, 0.971, 23.095], [2.748, 9.722, 22.801], [2.911, 7.745, 19.594], [5.512, 0.973, 24.562], [10.426, 2.562, 20.333], [7.833, 9.821, 20.451], [8.322, 7.964, 24.622], [6.54, 4.419, 20.932], [7.998, 2.723, 22.808], [3.072, 7.975, 24.62], [6.726, 0.958, 20.999], [4.219, 2.723, 24.199], [9.465, 8.771, 19.709], [1.633, 0.971, 23.095], [2.379, 1.219, 17.064], [3.072, 0.97, 24.62], [1.454, 3.584, 15.582], [0.221, 9.722, 22.609], [5.513, 7.972, 24.566], [0.442, 9.911, 20.403], [7.451, 7.201, 13.826], [3.072, 4.475, 24.63], [4.221, 6.222, 24.199], [0.133, 6.018, 20.451], [5.471, 9.717, 22.606], [4.619, 0.814, 19.089], [2.266, 9.692, 19.383], [9.308, 5.979, 18.91], [0.228, 6.217, 22.616], [6.719, 5.935, 18.829], [0.262, 0.966, 24.569], [7.995, 9.719, 22.812], [1.161, 7.166, 12.754], [8.49, 3.597, 12.61], [4.797, 8.261, 19.9], [3.8, 4.864, 17.39], [1.199, 9.108, 16.822], [9.002, 9.422, 16.744], [1.4, 3.057, 18.738], [5.079, 0.019, 16.35], [8.141, 1.151, 15.324], [6.56, 2.999, 18.762], [0.319, 2.219, 16.83], [8.061, 7.587, 17.645], [5.754, 10.464, 13.926], [7.017, 9.68, 18.698], [4.3, 6.751, 15.98], [3.022, 1.401, 12.234], [5.199, 2.531, 16.664], [5.918, 7.856, 17.181], [1.53, 6.3, 18.899], [2.306, 3.363, 13.548]]}, "structure_after_r2SCAN": {"cell_angstrom": [10.5, 10.5, 30.0], "elements": "Si O Si O O Si Si O Si O O O O Si O Si O O O O Si O Si O O Si Si Si O O O O Si O O Si O O O Si O O O Si O Si O O O O O O O Si Si O O O O O O O Si Si Si O Si O O Si O O Hf Hf Hf Hf Hf O O O Hf Hf O Hf Hf O O O O O O Hf O O O O O O Hf Hf O Hf O O O O O O Hf O O O Hf O Hf O Hf Hf O O O O O Hf O Hf O O O O O Hf Hf O Hf Hf O O O O O O O O O Ba O O Ba O O O O O Th Th Ba O Th O Ba O O Th", "tags": "11110010100100000000010111100001010100101010001010110011000111111111001122212222211122112112121211111212111212122212112122121212122112212111212211111111111111111111", "positions_angstrom": [[6.928, 4.729, 9.212], [4.317, 5.108, 11.932], [0.427, 0.192, 13.378], [1.636, 9.696, 13.002], [0.617, 8.298, 5.862], [5.634, 7.336, 8.542], [5.21, 4.532, 13.284], [6.863, 6.361, 8.992], [8.746, 10.292, 15.252], [8.092, 10.269, 7.938], [0.619, 5.64, 5.998], [4.758, 7.356, 10.042], [3.835, 1.949, 5.372], [0.667, 4.243, 6.828], [4.625, 6.351, 7.716], [8.202, 0.136, 6.344], [4.425, 3.103, 7.613], [7.179, 9.641, 5.532], [0.771, 4.534, 8.426], [8.822, 2.155, 8.572], [4.677, 1.736, 8.451], [5.286, 4.585, 9.584], [8.435, 2.931, 7.205], [2.372, 10.149, 10.11], [9.068, 6.449, 12.622], [4.243, 5.491, 10.375], [3.452, 0.629, 10.909], [1.352, 7.004, 6.458], [7.817, 1.752, 6.221], [5.42, 7.312, 5.37], [9.778, 3.491, 6.505], [10.271, 9.111, 10.273], [3.579, 0.453, 6.014], [6.59, 5.35, 13.392], [2.006, 3.444, 6.395], [4.9, 8.441, 11.441], [9.753, 10.49, 5.863], [1.272, 7.04, 8.091], [3.58, 8.052, 12.283], [5.799, 8.831, 5.936], [4.701, 10.022, 11.049], [2.869, 7.014, 5.909], [9.593, -0.033, 12.47], [7.788, 0.97, 8.986], [6.238, 1.427, 8.775], [0.658, 9.84, 6.36], [7.764, 4.162, 10.401], [2.009, 0.063, 5.805], [0.206, 6.214, 10.407], [0.725, 9.852, 7.968], [8.027, 0.394, 10.479], [7.88, 9.348, 14.269], [3.978, 0.544, 7.592], [3.627, 3.347, 6.217], [2.228, 8.18, 13.194], [0.114, 0.948, 10.151], [5.976, 8.555, 7.529], [4.214, 4.76, 5.618], [7.401, 4.099, 7.728], [2.508, 7.9, 14.748], [10.412, 10.273, 14.858], [3.901, 1.782, 9.851], [0.034, 6.143, 12.045], [1.231, 5.865, 9.237], [9.528, -0.061, 10.888], [6.349, 8.239, 12.01], [0.88, 10.114, 9.535], [0.519, 4.624, 12.452], [4.566, 9.791, 5.454], [4.319, 6.324, 6.114], [0.673, 1.757, 13.367], [2.731, 5.584, 9.864], [6.724, 4.707, 22.965], [9.311, 2.954, 24.064], [4.061, 9.956, 24.056], [2.545, 4.781, 18.97], [9.313, 9.954, 24.061], [8.164, 1.208, 24.489], [5.314, 6.455, 22.481], [2.593, 6.456, 22.676], [1.477, 4.707, 22.968], [5.593, 6.693, 20.345], [3.693, 6.096, 20.026], [7.828, 4.582, 19.195], [9.31, 6.453, 24.063], [5.355, 4.71, 24.44], [3.293, 8.301, 17.525], [9.149, 3.156, 18.489], [0.104, 8.209, 24.43], [1.208, 4.755, 20.764], [5.485, 2.958, 13.342], [1.477, 8.208, 22.96], [8.069, 6.828, 15.582], [8.163, 4.707, 24.492], [6.967, 8.16, 20.879], [0.104, 4.702, 24.438], [9.173, 4.542, 20.716], [1.354, 1.417, 20.797], [4.98, 9.744, 17.866], [2.473, 1.434, 18.936], [1.17, 8.102, 20.834], [6.726, 8.202, 22.962], [4.053, 4.806, 14.43], [2.59, 2.959, 22.68], [3.532, 3.169, 19.73], [9.254, 0.983, 20.569], [5.515, 7.629, 14.408], [0.066, 2.949, 22.482], [5.414, 2.669, 20.213], [7.845, 6.453, 22.67], [0.304, 0.74, 18.443], [5.311, 2.965, 22.48], [6.727, 1.207, 22.962], [2.59, 9.958, 22.668], [2.799, 7.937, 19.477], [5.353, 1.208, 24.429], [10.264, 2.824, 20.289], [7.69, 10.043, 20.33], [8.164, 8.2, 24.489], [6.398, 4.629, 20.795], [7.84, 2.959, 22.675], [2.914, 8.211, 24.487], [6.587, 1.183, 20.858], [4.061, 2.958, 24.066], [9.325, 8.914, 19.638], [1.475, 1.207, 22.962], [2.305, 1.531, 16.96], [2.914, 1.205, 24.488], [1.154, 3.569, 15.333], [0.063, 9.958, 22.476], [5.354, 8.207, 24.433], [0.314, 10.102, 20.257], [7.375, 7.291, 13.782], [2.913, 4.71, 24.497], [4.062, 6.458, 24.066], [-0.046, 6.292, 20.32], [5.313, 9.953, 22.473], [4.487, 1.015, 18.939], [2.185, 9.882, 19.297], [9.149, 6.174, 18.761], [0.07, 6.452, 22.483], [6.546, 6.136, 18.683], [0.104, 1.202, 24.436], [7.837, 9.954, 22.68], [1.154, 7.15, 12.63], [8.436, 3.59, 12.679], [4.679, 8.442, 19.754], [3.556, 5.024, 17.308], [1.007, 8.944, 16.743], [8.952, 9.602, 16.692], [1.178, 3.209, 18.692], [4.987, 0.222, 16.192], [8.426, 1.367, 15.264], [6.374, 3.228, 18.608], [0.057, 2.252, 16.805], [7.899, 7.801, 17.584], [5.677, 10.707, 13.769], [6.879, 9.876, 18.575], [4.245, 6.812, 15.916], [3.138, 1.394, 12.264], [4.867, 2.748, 16.546], [5.795, 8.07, 17.014], [1.358, 6.527, 18.772], [2.112, 3.403, 13.448]]}, "run_times": ["melt and quench of 2 cells with the learned potential PET-MAD, 64 runs (164 atoms): 2,105 to 6,146 s each on 4 vCPUs (AMD EPYC, Intel Xeon).", "r²SCAN relaxation, 128 runs (164 atoms): 163 to 2,644 s each on 16 vCPUs (AMD EPYC, Intel Xeon).", "HSE06 single point, 4 runs (164 atoms): 470 to 730 s each on 16 vCPUs (AMD EPYC, Intel Xeon)."]}